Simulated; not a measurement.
{"formula": "GaAl2Sb3", "space_group": "Cc", "property": "piezoelectric response", "method": {"name": "r²SCAN+rVV10, from the Berry phases and stresses of strained cells, the Born charges and the vibrations at Γ, at 0 K, with the response to a field in r²SCAN", "program": "dft", "known_error": "In our tests of r²SCAN on three crystals like wurtzite, d₃₃ was 2 to 20% from the measured one, and a soft crystal's coefficients, or those whose electrons' and atoms' parts largely cancel, can be much further off."}, "notes": ["The coefficients are the independent ones of one domain, in Voigt's notation, with x along a and y in the plane of a and b. e is for a held strain, and d for a free crystal.", "The values leave out spin–orbit coupling.", "The remaining notes are on the crystal's structure and ground state.", "The gap in r²SCAN+rVV10 is typically 20 to 30% too narrow, by our tests.", "With spin–orbit coupling a gap in r²SCAN+rVV10 is usually too narrow, so it needn't be nearer the real one than the gap without."], "caution": "Some of these results are doubtful; see the notes after them.", "values": {"largest_longitudinal_e_C_per_m2": 0.15, "largest_longitudinal_d_pC_per_N": 1.7, "largest_shear_d_pC_per_N": 3.0, "size_of_hydrostatic_d_pC_per_N": 0.0, "largest_longitudinal_g_mV_m_per_N": 15.4, "largest_thickness_coupling_k2_percent": 0.2, "largest_shear_thickness_coupling_k2_percent": 0.3, "largest_clamped_film_e31f_C_per_m2": 0.13, "largest_harvesting_figure_GPa": 0.1, "e_C_per_m2": {"e11": 0.1, "e12": -0.1, "e13": 0.0, "e15": 0.07, "e24": 0.07, "e26": -0.1, "e31": 0.07, "e32": 0.07, "e33": -0.14, "e35": 0.0}, "d_pC_per_N": {"d11": 1.2, "d12": -1.2, "d13": 0.0, "d15": 1.8, "d24": 1.6, "d26": -2.5, "d31": 0.9, "d32": 0.9, "d33": -1.7, "d35": -0.1}, "elastic_constants_GPa": {"C11": 107, "C12": 35.5, "C13": 29.1, "C22": 107, "C23": 29.2, "C33": 113, "C44": 29.4, "C55": 29.2, "C66": 35.6, "C15": 9.1, "C25": -8.9, "C35": -0.1, "C46": -8.9}}, "structure": {"cell": {"a": 7.518, "b": 13.024, "c": 7.519, "beta": 109.38}, "sites": [["Ga", "4a", 0, 0.0828, 0], ["Al", "4a", -0.0003, 0.2496, 0.5], ["Al", "4a", 0.0005, 0.4165, 1.0003], ["Sb", "4a", 0.1244, 0.0826, 0.3736], ["Sb", "4a", 0.1244, 0.2489, 0.8752], ["Sb", "4a", 0.1266, 0.4166, 0.3756]], "relaxed_in": "r²SCAN+rVV10", "starting_structure": "a calculated one from the Alexandria database"}, "ground_state": {"method": "r²SCAN+rVV10", "program": "dft", "energy_above_hull_meV_per_atom": 3, "magnetic_order": "none"}, "notes_on_the_results": {"notes": ["The longitudinal e is largest in size along (x, y, z) = (−0.47, 0.82, 0.33), at +0.15 C/m². Of that, +0.67 comes from the electrons with the atoms held, and −0.52 from the atoms' shifts.", "A plate's most nearly longitudinal thickness vibration has a coupling k² of up to 0.2%, with the plate's normal along (x, y, z) = (−0.47, 0.82, 0.33). Along it, the static permittivity with the cell held is 12.7, and the stiffness against stretching is 113 GPa. A shear thickness vibration's k² is up to 0.3%, with the normal along (x, y, z) = (−0.29, 0.50, 0.82). Its motion is along (x, y, z) = (−0.41, 0.71, −0.58), with an e of 0.13 C/m² in size and a stiffness at zero field of 42.0 GPa. The static permittivity along that normal is 12.7.", "In a film that its substrate holds in the plane, the transverse coefficient e₃₁,f, which is the charge on its faces for a stretch in the plane, is up to 0.13 C/m² in size, with the film's normal along (x, y, z) = (−0.82, 0.00, 0.58). With that normal, e₃₁,f is −0.13 C/m² for a stretch along (x, y, z) = (0.58, 0.00, 0.82), against +0.13 for one across that. Of the −0.13, −0.58 comes from the electrons with the atoms held, and +0.45 from the atoms' shifts. The harvesting figure e₃₁,f²/ε is up to 0.1 GPa, with the normal along (x, y, z) = (−0.82, 0.00, 0.58), where the film's relative permittivity is 12.7.", "In size, the largest longitudinal d is 1.7 pC/N, along (x, y, z) = (−0.48, 0.81, 0.33). The largest voltage coefficient g of a plate with electrodes on its faces, which is d over the free crystal's permittivity, both along its normal, is 15.4 mV m/N, along (x, y, z) = (−0.48, 0.81, 0.33). The largest shear coefficient of any cut is 3.0 pC/N in size, with the field along (x, y, z) = (−0.82, 0.00, 0.58), and the shear in the plane normal to the field. The hydrostatic coefficient, which is the polarisation that an equal pressure on all sides gives, is 0.0 pC/N in size.", "The electrons' and the atoms' parts largely cancel, so e and the figures that follow from it are rough."]}, "run_times": {"this_property": ["r²SCAN+rVV10 finite-difference Γ-point phonons with their ground state (12 atoms, 4×4×4 k-mesh): 3.4 min on 16 vCPUs (AMD EPYC).", "r²SCAN DFPT permittivity and Born charges with their ground state (12 atoms, 4×4×4 k-mesh, 6×6×6 k-mesh for the density and further k-points of its own for the field's response): 4.2 min on 16 vCPUs (AMD EPYC).", "r²SCAN+rVV10 single point with Berry-phase polarisation, 9 runs (12 atoms, 5×5×5 k-mesh): 44 to 79 s each on 16 vCPUs (AMD EPYC), summing to 8.8 min.", "Together these used 4.4 vCPU-hours."]}}